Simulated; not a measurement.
{"formula": "KSbF6", "space_group": "P4_2/mcm", "property": "infrared spectrum", "method": {"name": "r²SCAN, from the harmonic vibrations at Γ and the Born charges", "program": "dft", "known_error": "In our tests of r²SCAN on 200 measured infrared and Raman lines of 41 crystals, half of the frequencies were within 1.6% and nine in ten within 7%, soft ones worst, but no intensity was compared with a measurement."}, "notes": ["By symmetry, the optical modes are 3A1g + 2B1g + 4B2g + 5Eg, seen in Raman spectra alone; 4A2u + 7Eu, seen in infrared spectra alone; and A1u + 2A2g + 4B1u + B2u, seen in neither.", "Only a few kinds of bond are examined in naming a mode's motion, so it may also stretch others.", "The lines are at their harmonic, transverse frequencies, and a negative one is imaginary. Stability away from Γ wasn't calculated. Intensities are areas, averaged over directions and for a mole of the formula as it's written. A relative one has the largest as 100, and is null where symmetry forbids the line. Brackets give the direction of the field that is absorbed. Only the main shares of the kinetic energy are given.", "The values leave out spin–orbit coupling.", "The remaining notes are on the crystal's structure and ground state.", "The gap of a halide in r²SCAN is typically 25 to 35% too narrow, by our tests."], "caution": "Some of these results are doubtful; see the notes after them.", "values": {"infrared_active_lines": 11, "strongest_line_cm-1": 650, "its_intensity_km_per_mol": 330, "total_intensity_km_per_mol": 1263, "highest_polar_longitudinal_frequency_cm-1": 687, "lines": [{"frequency_cm-1": -28, "symmetry": "A2g", "relative_intensity": null, "raman_active": false, "kinetic_energy": "F 100%", "motion": "turns SbF₆ groups"}, {"frequency_cm-1": 34, "symmetry": "Eu (⊥ c)", "relative_intensity": 4, "raman_active": false, "kinetic_energy": "F 45%, Sb 43%", "motion": "shifts SbF₆ groups"}, {"frequency_cm-1": 36, "symmetry": "Eg", "relative_intensity": null, "raman_active": true, "kinetic_energy": "F 99%", "motion": "turns SbF₆ groups"}, {"frequency_cm-1": 49, "symmetry": "B1g", "relative_intensity": null, "raman_active": true, "kinetic_energy": "F 100%", "motion": "turns SbF₆ groups"}, {"frequency_cm-1": 67, "symmetry": "B1u", "relative_intensity": null, "raman_active": false, "kinetic_energy": "Sb 56%, F 44%", "motion": "shifts SbF₆ groups"}, {"frequency_cm-1": 86, "symmetry": "A2u (∥ c)", "relative_intensity": 19, "raman_active": false, "kinetic_energy": "K 82%"}, {"frequency_cm-1": 91, "symmetry": "Eg", "relative_intensity": null, "raman_active": true, "kinetic_energy": "F 74%, K 26%", "motion": "turns SbF₆ groups"}, {"frequency_cm-1": 123, "symmetry": "B2g", "relative_intensity": null, "raman_active": true, "kinetic_energy": "K 100%"}, {"frequency_cm-1": 136, "symmetry": "Eg", "relative_intensity": null, "raman_active": true, "kinetic_energy": "K 73%, F 27%"}, {"frequency_cm-1": 143, "symmetry": "Eu (⊥ c)", "relative_intensity": 36, "raman_active": false, "kinetic_energy": "K 70%, F 21%"}, {"frequency_cm-1": 158, "symmetry": "B2u", "relative_intensity": null, "raman_active": false, "kinetic_energy": "F 100%", "motion": "bends SbF₆ groups"}, {"frequency_cm-1": 170, "symmetry": "A2u (∥ c)", "relative_intensity": 0, "raman_active": false, "kinetic_energy": "F 97%", "motion": "bends SbF₆ groups"}, {"frequency_cm-1": 178, "symmetry": "A1u", "relative_intensity": null, "raman_active": false, "kinetic_energy": "F 100%", "motion": "bends SbF₆ groups"}, {"frequency_cm-1": 195, "symmetry": "Eu (⊥ c)", "relative_intensity": 2, "raman_active": false, "kinetic_energy": "F 95%", "motion": "bends SbF₆ groups"}, {"frequency_cm-1": 197, "symmetry": "B1u", "relative_intensity": null, "raman_active": false, "kinetic_energy": "F 99%", "motion": "bends SbF₆ groups"}, {"frequency_cm-1": 260, "symmetry": "Eu (⊥ c)", "relative_intensity": 32, "raman_active": false, "kinetic_energy": "F 69%, Sb 29%", "motion": "bends SbF₆ groups"}, {"frequency_cm-1": 262, "symmetry": "Eg", "relative_intensity": null, "raman_active": true, "kinetic_energy": "F 100%", "motion": "bends SbF₆ groups"}, {"frequency_cm-1": 263, "symmetry": "B2g", "relative_intensity": null, "raman_active": true, "kinetic_energy": "F 100%", "motion": "bends SbF₆ groups"}, {"frequency_cm-1": 265, "symmetry": "Eu (⊥ c)", "relative_intensity": 13, "raman_active": false, "kinetic_energy": "F 72%, Sb 28%", "motion": "bends SbF₆ groups"}, {"frequency_cm-1": 266, "symmetry": "A2u (∥ c)", "relative_intensity": 29, "raman_active": false, "kinetic_energy": "F 67%, Sb 31%", "motion": "bends SbF₆ groups"}, {"frequency_cm-1": 271, "symmetry": "A2g", "relative_intensity": null, "raman_active": false, "kinetic_energy": "F 100%", "motion": "bends SbF₆ groups"}, {"frequency_cm-1": 277, "symmetry": "B1g", "relative_intensity": null, "raman_active": true, "kinetic_energy": "F 100%", "motion": "bends SbF₆ groups"}, {"frequency_cm-1": 291, "symmetry": "A1g", "relative_intensity": null, "raman_active": true, "kinetic_energy": "F 100%", "motion": "bends SbF₆ groups"}, {"frequency_cm-1": 309, "symmetry": "B1u", "relative_intensity": null, "raman_active": false, "kinetic_energy": "F 80%, Sb 20%", "motion": "bends SbF₆ groups"}, {"frequency_cm-1": 552, "symmetry": "A1g", "relative_intensity": null, "raman_active": true, "kinetic_energy": "F 100%", "motion": "stretches Sb–F antisymmetrically"}, {"frequency_cm-1": 553, "symmetry": "B2g", "relative_intensity": null, "raman_active": true, "kinetic_energy": "F 100%", "motion": "stretches Sb–F antisymmetrically"}, {"frequency_cm-1": 570, "symmetry": "Eg", "relative_intensity": null, "raman_active": true, "kinetic_energy": "F 100%", "motion": "stretches Sb–F antisymmetrically"}, {"frequency_cm-1": 623, "symmetry": "Eu (⊥ c)", "relative_intensity": 65, "raman_active": false, "kinetic_energy": "F 78%, Sb 22%", "motion": "stretches Sb–F antisymmetrically"}, {"frequency_cm-1": 638, "symmetry": "A1g", "relative_intensity": null, "raman_active": true, "kinetic_energy": "F 100%", "motion": "stretches Sb–F symmetrically"}, {"frequency_cm-1": 639, "symmetry": "B2g", "relative_intensity": null, "raman_active": true, "kinetic_energy": "F 100%", "motion": "stretches Sb–F symmetrically"}, {"frequency_cm-1": 642, "symmetry": "A2u (∥ c)", "relative_intensity": 83, "raman_active": false, "kinetic_energy": "F 80%, Sb 20%", "motion": "stretches Sb–F antisymmetrically"}, {"frequency_cm-1": 650, "symmetry": "Eu (⊥ c)", "relative_intensity": 100, "raman_active": false, "kinetic_energy": "F 79%, Sb 21%", "motion": "stretches Sb–F antisymmetrically"}, {"frequency_cm-1": 685, "symmetry": "B1u", "relative_intensity": null, "raman_active": false, "kinetic_energy": "F 76%, Sb 24%", "motion": "stretches Sb–F antisymmetrically"}]}, "structure": {"cell": {"a": 5.231, "c": 9.71}, "sites": [["K", "2b", 0, 0, 0.25], ["Sb", "2c", 0.5, 0.5, 0], ["F", "4i", 0.243, 0.243, 0], ["F", "8o", 0.3181, 0.3181, 0.3632]], "relaxed_in": "r²SCAN", "starting_structure": "a calculated one from the Materials Project"}, "ground_state": {"method": "r²SCAN", "program": "dft", "energy_above_hull_meV_per_atom": 0, "magnetic_order": "none"}, "notes_on_the_results": {"notes": ["The second strongest line, at 642 cm⁻¹, is 83% as strong as the strongest, so a small error could make them change places.", "The Born charges, as means over directions and each element's atoms, are 1.25 for K, 3.91 for Sb and −0.86 for F. A line's dipole needn't follow from the mean Born charges, since their principal values run from −1.34 to −0.60 for F.", "The lowest vibration at Γ, at 28i cm⁻¹, is too near zero to tell whether the crystal would distort."]}, "run_times": {"this_property": ["r²SCAN DFPT Γ-point phonons, permittivity and Born charges with their ground state (16 atoms, 36 k-points, further k-points of its own for the field's response): 22 s on 16 vCPUs (AMD EPYC)."]}}